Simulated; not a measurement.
{"formula": "CoZn3", "space_group": "P6_3/mmc", "property": "altermagnetism and spin splitting", "method": {"name": "r²SCAN", "program": "dft", "known_error": "Its classing of a given order agreed with a second analysis for all 137 antiferromagnets in our tests, so it is as sure as the calculated order and structure."}, "notes": ["In the calculated order, spins are opposed in half of the Co–Co pairs at 3.71 Å and in all at 4.25 Å. The real crystal's pattern can be another.", "The remaining notes are on the crystal's structure and ground state.", "r²SCAN puts the magnetic metals Cr, Fe and Co too low in energy beside many of their compounds, so one that has been made can seem unstable, most of all where that element is among its competing phases.", "r²SCAN can give a metal moments that are too large, or that the real one lacks, and can choose the wrong order."], "caution": "The crystal's structure or ground state is in some doubt; see the notes after the results.", "values": {"is_altermagnet": false, "largest_spin_moment_within_a_sphere_μB": 1.5}, "structure": {"cell": {"a": 5.274, "c": 4.252}, "sites": [["Co", "2c", "1/3", "2/3", 0.25], ["Zn", "6h", 0.8299, 0.6598, 0.25]], "relaxed_in": "r²SCAN", "starting_structure": "a calculated one from the Alexandria database"}, "ground_state": {"method": "r²SCAN", "program": "dft", "energy_above_hull_meV_per_atom": 58, "magnetic_order": "antiferromagnetic"}, "notes_on_the_results": {"notes": ["It isn't an altermagnet, since a translation takes one spin's atoms to the other's, which makes the two spins' bands the same at every k-point. None of the orders that were searched is one.", "The remaining notes are on the crystal's structure and ground state.", "Another structure of this formula, one from the Materials Project in space group I4/mmm, lies 24 meV per atom below the crystal.", "In its magnetic order, a distortion shifts atoms by up to 0.09 Å, which is averaged out in the structure that is given."]}}